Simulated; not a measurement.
{"formula": "CaRh2Al3", "space_group": "Cmcm", "property": "Bader charges", "method": {"name": "r²SCAN, with Bader's analysis of the density", "program": "our DFT code", "known_error": "In our tests on over 100 crystals, our DFT code's and VASP's mean charges of an element differed by 0.01 e in the median, and by about 0.3 e at most, in perchlorates, where our DFT code's match a calculation with all the electrons."}, "notes": ["Sites are numbered by element in the order of the structure's list, and are given only where an element's atoms differ by 0.05 e or more.", "A Bader charge is not an oxidation state: in a salt it's usually smaller, and in an alloy it also counts how the atoms share the space.", "Our own script averages the atoms' charges, and gives any maximum of the density on a bond between two like atoms of a non-metal or metalloid to those atoms.", "Electrons between the atoms, as in an electride, count as an atom's unless the density has a maximum there."], "structure": {"cell": {"a": 9.858, "b": 7.878, "c": 5.587}, "sites": [["Ca", "4c", 0, 0.1474, 0.25], ["Rh", "8e", 0.2934, 0, 0], ["Al", "4c", 0, 0.5435, 0.25], ["Al", "8g", 0.1954, 0.7747, 0.25]], "relaxed_in": "r²SCAN", "starting_structure": "a calculated one from the Alexandria database"}, "values": {"mean_charges_e": {"Ca": 1.39, "Rh": -2.85, "Al": 1.44}, "charges_of_unlike_sites_e": {"Al1": 1.61, "Al2": 1.35}, "mean_basin_volumes_Å3": {"Ca": 14.9, "Rh": 30.5, "Al": 10.8}}, "ground_state": {"method": "r²SCAN", "program": "our DFT code", "energy_above_hull_meV_per_atom": 58, "magnetic_order": "none"}, "run_times": {"this_property": ["Our DFT code, r²SCAN single point with Bader charges (12 atoms, 420 k-points): 17 s on 16 vCPUs (AMD EPYC)."]}}